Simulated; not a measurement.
{"formula": "Cu3TaTe2S2", "space_group": "Cmm2", "property": "second-order optical susceptibility", "method": {"name": "r²SCAN perturbation theory to third order, for the electrons at low frequency with the ions held", "program": "The DFT code, with our own scripts for the figures over directions", "known_error": "In our tests on CdTe, ZnGeP₂, GaAs and ZnO, whose gaps in r²SCAN are under 1.5 eV, the largest entries were 1.2, 1.2, 1.35 and 3.2 times those measured with infrared light (ZnO's by Zu et al., arXiv:2304.14532), and a smaller entry was far rougher."}, "notes": ["The response has local fields but no excitons, and keeps r²SCAN's own gap, which is about 1.4 eV on its k-mesh, though a mesh can miss the band edges.", "d is half of χ⁽²⁾, in Voigt's notation with x, y and z along a, b and c. Symmetry, and Kleinman's at low frequency, gives the entries that aren't listed, and all change sign in the inverted crystal.", "A powder's d is Kurtz and Perry's root mean square over orientations, which ignores phase matching. The largest d is a size, without its sign.", "Copper's filled 3d levels lie too high in r²SCAN, which often makes the gap far too narrow, so the electrons' response may be several times too large.", "The values leave out spin–orbit coupling.", "The remaining notes are on the crystal's structure and ground state.", "r²SCAN puts Cu's and Ag's filled d levels too high, so such a compound's gap is typically 0.6 to 1.1 eV too narrow, and can close."], "structure": {"cell": {"a": 7.975, "b": 8.298, "c": 5.691}, "sites": [["Cu", "2a", 0, 0, 0], ["Cu", "4c", 0.25, 0.25, 0.4702], ["Ta", "2a", 0, 0, 0.4893], ["Te", "4d", 0.2724, 0, 0.7524], ["S", "4e", 0, 0.2257, 0.2532]], "relaxed_in": "r²SCAN", "starting_structure": "a calculated one, made by putting other elements into a structure from the Materials Project or the Crystallography Open Database and relaxing it with the learned potential PET-OMat"}, "values": {"powder_d_pm_per_V": 15.8, "largest_d_with_pump_and_harmonic_polarised_alike_pm_per_V": 23.6, "light_polarised_for_that_d": "at θ = 59° from z and φ = 0° from x", "d_pm_per_V": {"d31": 23.3, "d33": -20.5, "d32": -4.43}, "refractive_indices_for_light_polarised": {"along a": 2.802, "along b": 2.633, "along c": 2.618}, "miller_ratio_pm_per_V": 0.066}, "ground_state": {"method": "r²SCAN", "program": "dft", "energy_above_hull_meV_per_atom": 5, "magnetic_order": "none"}, "notes_on_the_results": {"notes": ["Miller's ratio is the powder's d over the cube of the mean linear susceptibility. The run bounds its own numerical error at 0.04 pm/V in an entry of d."]}, "run_times": {"this_property": ["r²SCAN DFPT Raman tensors and χ⁽²⁾ with their ground state (8 atoms, 4×4×4 k-mesh, 6×6×6 k-mesh for the density and further k-points of its own for the field's response): 2.0 min on 16 vCPUs (AMD EPYC)."]}}